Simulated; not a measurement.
{"material": "amorphous La₆₁Al₃₉ oxynitride with 49% N", "nominal_atomic_percent": {"Al": 17.69, "La": 27.67, "N": 26.78, "O": 27.87}, "how_its_cells_were_made": "The learned potential PET-MAD-S 1.6 cooled 6 melts of about 97 atoms (starting temperature 3400 to 3900 K) at 75 to 86 K/ps, with its pressure corrected to DFT's, to 45% of their starting temperature, and then to 300 K in a few ps. VASP, in r²SCAN+rVV10 without spin, then relaxed each glass's atoms and volume at 0 K. Springs kept the hot anions from pairing. So fast a quench leaves more disorder than a real glass has, and the composition may really crystallise or unmix.", "cell": "Number 6 of 6. One cell's values scatter about the glass's.", "atoms_in_the_cell": {"Al": 17, "La": 27, "N": 26, "O": 27}, "structure": {"method": "A learned potential's quench, last relaxed in r²SCAN+rVV10 by our DFT code.", "cubic_cell_side_angstrom": 11.709, "positions_angstrom": {"Al": [[7.21, 0.76, 4.39], [3.0, 5.25, 8.91], [9.07, 10.78, 0.12], [11.54, 10.69, 6.85], [4.36, 0.6, 4.7], [3.05, 3.95, 0.08], [8.42, 9.52, 2.82], [3.63, 3.05, 6.73], [6.07, 11.41, 7.19], [1.18, 3.17, 10.11], [5.68, 5.34, 7.4], [8.62, 2.23, 11.45], [7.29, 8.1, 0.33], [8.98, 1.46, 6.09], [0.56, 11.41, 10.2], [11.59, 3.47, 1.49], [0.72, 4.43, 7.29]], "La": [[0.16, 9.57, 1.06], [6.93, 2.54, 8.13], [7.29, 6.85, 4.34], [5.07, 9.62, 1.92], [5.93, 5.6, 10.73], [2.26, 0.79, 1.7], [11.64, 5.91, 10.75], [3.61, 1.1, 10.36], [1.05, 8.03, 8.0], [8.72, 4.91, 1.38], [8.59, 10.11, 6.0], [2.97, 6.15, 5.61], [10.9, 7.43, 5.04], [2.22, 9.6, 4.27], [2.06, 6.18, 2.16], [9.98, 0.8, 2.32], [0.89, 1.46, 4.99], [5.01, 8.28, 7.53], [5.48, 3.86, 4.25], [6.02, 1.64, 1.29], [10.64, 1.92, 8.51], [6.03, 10.35, 10.14], [2.9, 11.27, 7.55], [9.69, 4.03, 4.63], [9.65, 9.34, 9.14], [3.21, 7.98, 11.01], [9.33, 5.38, 7.88]], "N": [[2.54, 4.38, 7.31], [7.33, 0.66, 6.25], [5.22, 0.62, 8.61], [10.67, 9.06, 6.77], [9.72, 10.18, 1.74], [9.17, 6.0, 5.67], [5.7, 1.48, 3.74], [10.61, 10.83, 10.79], [3.17, 1.68, 5.66], [1.18, 3.89, 0.21], [7.12, 8.43, 2.14], [6.95, 9.85, 7.85], [10.31, 0.31, 6.58], [1.83, 6.54, 9.57], [7.58, 4.71, 3.4], [3.86, 2.4, 0.62], [1.34, 11.02, 5.9], [5.32, 3.69, 6.66], [11.67, 4.07, 8.98], [8.11, 0.6, 0.49], [1.2, 1.37, 9.7], [9.97, 2.85, 0.85], [5.55, 6.55, 5.96], [4.62, 6.12, 8.77], [9.0, 3.1, 6.9], [5.56, 8.23, 11.34]], "O": [[3.69, 9.59, 9.18], [11.1, 4.95, 2.42], [0.42, 6.11, 6.7], [1.73, 10.98, 11.52], [8.12, 9.43, 11.08], [3.5, 5.08, 3.7], [0.08, 3.3, 6.07], [3.76, 5.55, 0.31], [7.7, 10.92, 3.72], [0.56, 10.51, 8.58], [4.78, 11.0, 5.95], [3.58, 11.36, 3.37], [8.84, 1.67, 4.27], [3.15, 8.46, 1.97], [10.53, 7.3, 9.24], [2.89, 8.43, 6.42], [9.04, 8.6, 4.22], [0.89, 7.44, 0.49], [2.98, 3.71, 9.96], [7.96, 6.54, 11.54], [1.4, 7.35, 4.05], [0.44, 2.16, 2.62], [0.78, 11.01, 2.79], [7.11, 5.02, 8.5], [7.24, 3.43, 0.09], [4.87, 11.41, 0.3], [8.73, 2.19, 9.71]]}}, "density": {"method": "The volume that VASP's r²SCAN+rVV10 gave after the learned potential's quench.", "known_error": "It was 4% from the measured density (root mean square) in 45 oxide glasses and dense films.", "g_per_cm3": 5.18}, "thermal_conductivity": {"method": "Calculated by the harmonic theory of Allen and Feldman, in r²SCAN+rVV10 without spin, by our plane-wave PAW DFT code. That relaxed the cell's atoms again at its volume, to 0.003 eV/Å, and found its force constants by perturbation theory, at 500 eV and Γ. They were interpolated to 4×4×4 wavevectors, with the long-ranged forces of the Born charges. A mode's diffusivity sums its couplings to the others by the heat flux, and we gave that sum's delta function a Gaussian's standard deviation of 1.1 meV, which is four spacings of the lower half of the modes. The modes have Bose–Einstein statistics, and the structure is frozen at every temperature. Anharmonicity, the long free paths of sound waves, any electrons' heat and a film's interfaces are left out.", "known_error": "It usually reads low, and it failed its check on films. For about 55 bulk oxide glasses at room temperature, it gave a median 0.8 of the measured value, and 0.65 to 1.1 for eight in ten. About a quarter of those were measured as diffusivities, which we multiplied by our own heat capacities. For 19 oxide and nitride films the median was 0.8 too, but that range was 0.5 to 1.6, and it predicted the changes between one laboratory's films no better than assuming none. In–Zn and In–Ga–Zn oxides read 0.45 to 0.75, and no oxide of Hf or Zr could be checked. Other temperatures are nearly unchecked, and the cold values can be much lower still, as Si₃N₄'s was at 100 K.", "at_300_k_w_per_m_k": 0.68, "along_x_y_and_z_at_300_k_w_per_m_k": [0.674, 0.689, 0.677], "by_temperature_w_per_m_k": {"100 K": 0.35, "150 K": 0.478, "200 K": 0.571, "250 K": 0.636, "300 K": 0.68, "400 K": 0.734, "500 K": 0.763, "600 K": 0.781}}, "dielectric_response": {"method": "Perturbation theory in r²SCAN+rVV10 by our DFT code, on a shifted 2×2×2 mesh, with the ions' part from the harmonic modes at Γ. One soft mode can dominate that part in a cell.", "known_error": "These weren't themselves checked against measurements. In 356 oxide cells both constants were a median 2% above those of a method in VASP, whose static constant erred by about 25% against measured oxides. That one was 1.6 to 1.8 times too high for five of nine films with much La or Zr, and only 0.4 to 0.6 of the four highest measured constants, those of Nb₂O₅, SrTa₂O₆, LaLuO₃ and a bismuth borate.", "electronic_dielectric_constant": 4.81, "static_dielectric_constant": 21.4, "mean_born_charges_e": {"Al": 2.43, "La": 3.87, "N": -2.98, "O": -2.53}}, "run_times": ["r²SCAN+rVV10 relaxation, perturbation theory with a field and Allen–Feldman sums in our DFT code (97 atoms): 620 s on 16 vCPUs (AMD EPYC)."]}